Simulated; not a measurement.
{"step": "Al(CH3)Br2* → Al(CH3)Br* + Br*", "face": "Al₃Sc(111)", "about": "Part of a network of reactions for the thermal atomic layer deposition of Al3Sc on itself. The slab was cut from the crystal at rev-vdW-DF2's lattice (a = 4.094 Å), and is 7.3 Å thick, with its lowest 50% of atoms held and Al and Sc outermost. In rev-vdW-DF2 it had the lowest surface energy of 9 endings of 5 low-index faces that aren't polar, each in its smallest cell, at chemical potentials midway between those of the film's equilibria with its two neighbouring solids. In rev-vdW-DF2's tests of this slab with Cl, CO and an adatom, a finer k-mesh than the energies' moved an energy of adsorption by up to 0.03 eV (2.3%), a wider cell (where the site was the same) by 0.04 eV (2.8%), and more held layers by 0.11 eV (7.6%), where the percentages are of those energies' mean size.", "method": "Plane-wave PAW DFT in our DFT code. rev-vdW-DF2 made the structures and vibrations, from starts that learned potentials proposed, and r²SCAN+rVV10, optB88-vdW and RPBE are single points on those structures. optB88-vdW is close kin to rev-vdW-DF2, so their agreement shows little, and RPBE has no dispersion, so it binds large fragments too weakly. A star marks what is adsorbed. Each fragment is alone in its cell on a clean face, where a film that grows is crowded and rough. Energies are electronic, with no zero-point energy unless they say so. The slab is Al48Sc16, with its lowest 32 atoms held, in a cell of 1.16 nm² by 25 Å, with a dipole correction. Its k-mesh is 2×2 shifted for structures and 3×3 shifted for energies, which are extrapolated from a Gaussian smearing of 0.2 eV. Each energy had a search for lower electronic states. rev-vdW-DF2's also tested for a magnet, and the other methods have spin only where it found one. Wavenumbers are with the slab held still, so by the reduced mass the stretch of a bond to one of its atoms is too low, by up to about half where that atom is much the lighter. Reactants and products are each at their lowest found, and apart, from runs that aren't among those timed here. Free molecules and solids were relaxed in rev-vdW-DF2 too, in cells and meshes of their own, and each method has one cutoff for them and the slab. Atoms count as bonded within 1.22 times the sum of their covalent radii plus 0.1 Å, and hollows of different stacking aren't told apart.", "search": "The learned potential PET-MAD began 18 scans and 40 guesses with the bonds half made, and refined the lowest, which it also tried at 24 other places. Another learned potential climbed from 32 copies of the lowest tops. DFT tried 3 of the lowest paths, and a lower one may exist. Moves between sites and conformers are taken to be faster than the step. One calculator jumped between all these structures, which is the likely cause of any warning on its trajectory's energy.", "known_errors": ["Against 15 barriers of small molecules on Ru, Rh, Ir and NiAl, derived from measurements (three are those of functionals that match molecular beams, one of them RPBE), the mean absolute error was 0.41 eV (46% of the mean size) in rev-vdW-DF2, 0.50 (55%) in r²SCAN+rVV10, 0.35 (39%) in optB88-vdW and 0.16 (18%) in RPBE. On average rev-vdW-DF2 put the 7 from the gas 0.56 eV (77%) too low, the 5 splittings on the surface 0.29 eV (31%) too low and the 3 recombinations 0.28 eV (22%) too high. In rev-vdW-DF2, 29 differences between them of over 0.2 eV (0.87 on average) were 58% off, and 86% had the right sign. So rev-vdW-DF2 missed our pass mark (0.2 eV and 25%, with differences under 50% off and 85% right in sign). RPBE met it. Trends between faces are barely tested. No measured case had a halogen, a precursor or a large ligand, or was on Mo or a silicide.", "In all 26 whole reactions that were checked against tabulated enthalpies (of metal halides, carbonyls and RuO₄), all four methods put the way from the gaseous precursor to the film too far uphill, by a mean 1.6 to 1.9 eV a molecule (47% to 57% of the mean size). Their spread doesn't show this error, and how it's shared among the steps is unknown.", "A random 162 steps were searched again on PET-MAD alone, about three times as hard and from another seed. In rev-vdW-DF2 its top was over 0.1 eV lower (about 14% of a typical barrier) in 24, and that much higher in 11. Only 10 of the lower ones were converged saddles that lead to the products, and those were at most 0.5 eV lower.", "As a test of the program alone, VASP made r²SCAN+rVV10 single points on the same structures for 1099 steps of smaller fragments without spin. Its barriers differed from our DFT code's by a mean 0.004 eV (0.6% of their mean size), and by at most 0.03."], "outcome": "The top is a saddle that was converged on DFT's forces, with a negative curvature along its mode. DFT relaxations from its two sides gave the structures before and after it. Those could stop at 0.05 eV/Å, so either may be a shelf and no true minimum.", "top_above_the_reactants_eV": {"rev-vdW-DF2": 0.08, "r²SCAN+rVV10": 0.12, "optB88-vdW": 0.07, "RPBE": 0.1, "range": "0.05 eV, of values near zero (0.05 eV without RPBE)"}, "top_above_the_free_molecule_eV": {"rev-vdW-DF2": -1.84, "r²SCAN+rVV10": -1.85, "optB88-vdW": -1.87, "RPBE": -0.83, "range": "1.04 eV, 65% of their mean size (0.03 eV without RPBE)", "signs": "agree"}, "reaction_energy_eV": {"rev-vdW-DF2": -0.19, "r²SCAN+rVV10": -0.22, "optB88-vdW": -0.17, "RPBE": -0.22, "range": "0.05 eV, 25% of their mean size (0.05 eV without RPBE)", "signs": "agree"}, "rates": {"about": "By transition-state theory, at kT/h over the highest in free energy of the top and the two sides, with no tunnelling, diffusion or count of equivalent paths. Where two fragments meet, a constant is per site, and is to be multiplied by both coverages. The adsorbate's atoms vibrate harmonically on a rigid slab, with imaginary modes and those under 50 cm⁻¹ raised to that, which understates the entropy of what is loosely bound.", "°C": [200, 300, 400], "forward": {"rev-vdW-DF2_zero_point_change_to_the_top_eV": 0.0, "rev-vdW-DF2_prefactor_over_the_top_at_300_°C_per_s": "1.2e+12", "log10_rate_constant_per_s": {"rev-vdW-DF2": [11.2, 11.4, 11.5], "r²SCAN+rVV10": [10.8, 11.0, 11.2], "optB88-vdW": [11.3, 11.5, 11.5], "RPBE": [11.0, 11.2, 11.3], "range": [0.5, 0.5, 0.3], "range_without_RPBE": [0.5, 0.5, 0.3]}}, "backward": {"rev-vdW-DF2_zero_point_change_to_the_top_eV": 0.0, "rev-vdW-DF2_prefactor_over_the_top_at_300_°C_per_s": "9.4e+11", "log10_rate_constant_per_s": {"rev-vdW-DF2": [9.0, 9.5, 9.9], "r²SCAN+rVV10": [8.3, 8.9, 9.4], "optB88-vdW": [9.3, 9.8, 10.1], "RPBE": [8.5, 9.1, 9.5], "range": [1.0, 0.9, 0.7], "range_without_RPBE": [1.0, 0.9, 0.7]}}, "from_the_gas": {"about": "Of an ideal gas that is trapped at every collision, and then either leaves or takes this step, on 15 sites a nm².", "collisions_per_site_and_s_at_10_Pa": [5700.0, 5200.0, 4800.0], "log10_chance_per_collision": {"rev-vdW-DF2": [0.0, 0.0, 0.0], "r²SCAN+rVV10": [0.0, 0.0, 0.0], "optB88-vdW": [0.0, 0.0, 0.0], "RPBE": [0.0, 0.0, 0.0], "range": [0.0, 0.0, 0.0], "range_without_RPBE": [0.0, 0.0, 0.0]}}}, "in_rev-vdW-DF2": {"apart": {"Al(CH3)Br2*": "Al to 2 Al and 1 Sc; Br to 1 Al and 1 Sc; Br to 1 Sc", "Al(CH3)Br*": "Al to 2 Al and 1 Sc; Br to 1 Sc", "Br*": "Br to 2 Al and 1 Sc"}, "along_the_path": {"before": {"eV_against_the_top_on_the_structures_mesh": -0.09, "parting_Al1–Br2_Å": 2.62, "bonded": "Al to 2 Al and 1 Sc; Br to 1 Al and 1 Sc; Br to 1 Sc"}, "top": {"eV_against_the_top_on_the_structures_mesh": 0.0, "parting_Al1–Br2_Å": 3.32, "bonded": "Al to 2 Al and 1 Sc; Br to 1 Sc (×2)"}, "after": {"eV_against_the_top_on_the_structures_mesh": -0.27, "parting_Al1–Br2_Å": 4.7, "bonded": "Al to 2 Al and 1 Sc; Br to 2 Al and 1 Sc; Br to 1 Sc"}}, "at_the_top": {"bonds_to_the_slab_Å": {"Al1–Al(s)": [2.68, 2.82], "Al1–Sc(s)": [2.98], "Br2–Sc(s)": [2.58], "Br3–Sc(s)": [2.79]}, "own_bonds_Å": {"Al1–Br3": 2.43, "Al1–C4": 1.96, "C4–H5": 1.1, "C4–H6": 1.1, "C4–H7": 1.1}, "bader_charge_e": -0.9, "bader_charges_e": {"Al1": 1.19, "Br2": -0.64, "Br3": -0.77, "C4": -0.71, "H5": 0.01, "H6": 0.01, "H7": 0.02}, "work_function_eV": {"clean": 4.43, "with_it": 4.66}, "d_band_centre_of_the_bonded_atoms_when_clean_eV": 1.95, "largest_move_of_a_slab_atom_Å": 0.2, "wavenumbers_cm-1": "30i 21 35 52 87 99 105 123 153 157 195 274 620 647 672 1162 1390 1393 2931 3014 3031", "structure_Å": "Al1 0.00 0.00 2.14; Br2 2.52 -2.14 2.41; Br3 0.26 2.34 2.76; C4 -0.54 -1.00 3.73; H5 -1.52 -0.63 4.07; H6 -0.62 -2.07 3.52; H7 0.19 -0.86 4.55; Sc(s) 0.12 2.06 -0.01; Al(s) -1.43 -0.45 -0.09; Al(s) 1.61 -0.35 -0.15; Sc(s) 2.99 -2.92 0.00"}}, "notes": ["No barrier was sought between the gas and its adsorbed state."], "run_times": ["a search for a fragment's poses with the learned potential PET-MAD (71 atoms): 508 s on 16 vCPUs (AMD EPYC).", "a search for a step's saddles with the learned potential PET-MAD (71 atoms): 523 s on 16 vCPUs (AMD EPYC).", "rev-vdW-DF2 search for a saddle and its ends in our DFT code, with the learned potential PET-MAD choosing the steps, 2 runs (71 atoms): 75 to 351 s each on 16 vCPUs (AMD EPYC).", "rev-vdW-DF2 relaxation of a slab in our DFT code (64 atoms): 17 s on 16 vCPUs (AMD EPYC).", "rev-vdW-DF2 single point on a slab in our DFT code, with a search for lower electronic states, 3 runs (64 to 71 atoms): 14 to 193 s each on 16 vCPUs (AMD EPYC).", "r²SCAN+rVV10 single point on a slab in our DFT code, with a search for lower electronic states, 2 runs (64 to 71 atoms): 59 to 103 s each on 16 vCPUs (AMD EPYC).", "optB88-vdW single point on a slab in our DFT code, with a search for lower electronic states, 2 runs (64 to 71 atoms): 23 to 72 s each on 16 vCPUs (AMD EPYC, Intel Xeon).", "RPBE single point on a slab in our DFT code, with a search for lower electronic states, 2 runs (64 to 71 atoms): 12 to 25 s each on 16 vCPUs (AMD EPYC).", "searches for saddles and their ends with a learned potential, and not DFT (71 atoms): 8 s on one shared H100.", "rev-vdW-DF2 force constants of an adsorbate by finite differences in our DFT code, 2 runs (71 atoms): 238 to 324 s each on 16 vCPUs (AMD EPYC)."]}